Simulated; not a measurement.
{"step": "H2O* + O* → 2 OH*", "covered_by": "O*, 12 in the cell, or 8.9 a nm²", "face": "Ru(10-15)", "about": "Part of a network of reactions for the thermal atomic layer deposition of Ru on itself. The slab was cut from the crystal at rev-vdW-DF2's lattice (a = 2.711, c = 4.276 Å), and is 7.2 Å thick, with its lowest 50% of atoms held. It has narrow (0001) terraces, between steps of both close-packed sorts. In rev-vdW-DF2's tests of this slab with Cl, CO and an adatom, a finer k-mesh than the energies' moved an energy of adsorption by up to 0.01 eV (0.6%), a wider cell (where the site was the same) by 0.01 eV (0.6%), and more held layers by 0.13 eV (7.0%), where the percentages are of those energies' mean size.", "method": "Plane-wave PAW DFT in our DFT code. rev-vdW-DF2 made the structures and vibrations, from starts that learned potentials proposed, and r²SCAN+rVV10, optB88-vdW and RPBE are single points on those structures. optB88-vdW is close kin to rev-vdW-DF2, so their agreement shows little. RPBE has no dispersion, so it binds large fragments too weakly, to the slab and to each other. A star marks what is adsorbed. Energies are electronic, with no zero-point energy unless they say so. PET-MAD ran with D3 dispersion. The slab is Ru80, with its lowest 40 atoms held, in a cell of 1.35 nm² by 22.5 Å, with a dipole correction. Its k-mesh is 2×2 shifted for structures and 3×3 for energies, which are extrapolated from a Gaussian smearing of 0.2 eV. Each energy had a search for lower electronic states. rev-vdW-DF2's also tested for a magnet, and the other methods have spin only where it found one. In a bond or a structure the slab's atoms are marked (s) and the layer's (l), and z is from the slab's highest atom under the layer alone. Atoms count as bonded within 1.22 times the sum of their covalent radii plus 0.1 Å, and hollows of different stacking aren't told apart. Wavenumbers are with the slab held still, so by the reduced mass the stretch of a bond to one of its atoms is too low, by up to about half where that atom is much the lighter. The layer is held still too, so the stretch of a heavy atom's bond to one of its light atoms can be several times too low. The layer's copies are spectators, and whatever the equation names is added to them. Every structure has that same count, which stay whole on the slab but are arranged anew, and its energy is taken against the layer alone, as its own search arranged it, which needn't be the lowest way. What is added can squeeze the spectators into the rest of a small cell, which can cost more than on a wide face at this coverage. Only a metal atom that is added, bare or in a complex, may bond to spectators, and not if one of its ligands is their like. Any other bond to one counts as another species, and so as another step. Whether such a layer would form, or last at a process's temperature, isn't tested here. Each reactant and product is at its lowest found, in a cell of its own with the whole layer.", "the_layer_alone_in_rev-vdW-DF2": {"copies_by_their_bonds": {"O to 3 Ru": 8, "O to 2 Ru": 4}}, "search": "The learned potential PET-MAD began 18 scans and 40 guesses with the bonds half made, tried tops in 64 further arrangements of the spectators, and refined the lowest. DFT tried 3 of its lowest paths, and a lower one may exist. Moves between sites, of the spectators too, are taken to be faster than the step.", "known_errors": ["Against 15 barriers of small molecules on Ru, Rh, Ir and NiAl, derived from measurements (three are those of functionals that match molecular beams, one of them RPBE), the mean absolute error was 0.41 eV (46% of the mean size) in rev-vdW-DF2, 0.50 (55%) in r²SCAN+rVV10, 0.35 (39%) in optB88-vdW and 0.16 (18%) in RPBE. On average rev-vdW-DF2 put the 7 from the gas 0.56 eV (77%) too low, the 5 splittings on the surface 0.29 eV (31%) too low and the 3 recombinations 0.28 eV (22%) too high. In rev-vdW-DF2, 29 differences between them of over 0.2 eV (0.87 on average) were 58% off, and 86% had the right sign. So rev-vdW-DF2 missed our pass mark (0.2 eV and 25%, with differences under 50% off and 85% right in sign). RPBE met it. Trends between faces are barely tested. No measured case had a halogen, a precursor or a large ligand, or was on Mo or a silicide.", "That check is of clean faces. Among spectators only two values were checked, water's binding among O on Ru and CO's barrier to burning among O on Rh (with 0.44 of a layer, against the measured 0.5), and the mean absolute error was 0.18 eV (20% of the mean size) in rev-vdW-DF2, 0.33 (37%) in r²SCAN+rVV10, 0.18 (21%) in optB88-vdW and 0.27 (30%) in RPBE. These are too few for a pass.", "A lower arrangement may exist. A fragment that is no step's reactant has seldom had such a start.", "Of 161 random states and tops on covered faces, a search twice as long from another seed found one lower by over 0.1 eV for 29 (18%), by 1.12 eV at most, and only a higher one for 25. It found one for 1 of the 2 that had none.", "In 14 random cases with no spin in the narrower cells, VASP's r²SCAN+rVV10 gave the saddles' heights over their two ends within 0.008 eV of this program's on average (1.0% of their mean size), and 0.04 eV at worst."], "outcome": "The top is a saddle that was converged on DFT's forces, with a negative curvature along its mode. DFT relaxations from its two sides gave the structures before and after it. Those could stop at 0.05 eV/Å, so either may be a shelf and no true minimum.", "top_above_the_reactants_eV": {"covered": {"rev-vdW-DF2": 0.35, "r²SCAN+rVV10": 0.26, "optB88-vdW": 0.43, "RPBE": 0.47, "range": "0.21 eV, 56% of their mean size (0.17 eV without RPBE)"}, "clean": {"rev-vdW-DF2": 0.48, "r²SCAN+rVV10": 0.53, "optB88-vdW": 0.45, "RPBE": 0.71}}, "top_above_the_products_eV": {"covered": {"rev-vdW-DF2": 0.49, "r²SCAN+rVV10": 0.5, "optB88-vdW": 0.53, "RPBE": 0.68, "range": "0.19 eV, 35% of their mean size (0.04 eV without RPBE)"}, "clean": {"rev-vdW-DF2": 0.92, "r²SCAN+rVV10": 1.0, "optB88-vdW": 0.92, "RPBE": 1.15}}, "reaction_energy_eV": {"covered": {"rev-vdW-DF2": -0.14, "r²SCAN+rVV10": -0.24, "optB88-vdW": -0.1, "RPBE": -0.2, "range": "0.14 eV, 82% of their mean size (0.14 eV without RPBE)", "signs": "agree"}, "clean": {"rev-vdW-DF2": -0.44, "r²SCAN+rVV10": -0.48, "optB88-vdW": -0.46, "RPBE": -0.44}}, "rise_of_the_top_from_the_clean_face_eV": {"rev-vdW-DF2": 1.01, "r²SCAN+rVV10": 0.97, "optB88-vdW": 1.04, "RPBE": 1.19, "range": "0.22 eV, 21% of their mean size (0.07 eV without RPBE)", "signs": "agree"}, "rates": {"about": "By transition-state theory, at kT/h over the highest in free energy of the top and the two sides, with no tunnelling, diffusion or count of equivalent paths. Where two fragments meet, a constant is per site, and is to be multiplied by both coverages. The adsorbate's atoms vibrate harmonically on a rigid slab, with imaginary modes and those under 50 cm⁻¹ raised to that, which understates the entropy of what is loosely bound. They leave out the layer's own vibrations and the entropy of its arrangements.", "°C": [200, 300, 400], "forward": {"rev-vdW-DF2_zero_point_change_to_the_top_eV": -0.12, "rev-vdW-DF2_prefactor_over_the_top_at_300_°C_per_s": "4.4e+12", "log10_rate_constant_per_s": {"rev-vdW-DF2": [10.2, 10.6, 10.9], "r²SCAN+rVV10": [11.1, 11.4, 11.6], "optB88-vdW": [9.3, 9.9, 10.3], "RPBE": [8.8, 9.5, 10.0], "range": [2.3, 1.9, 1.6], "range_without_RPBE": [1.8, 1.5, 1.3]}}, "backward": {"rev-vdW-DF2_zero_point_change_to_the_top_eV": -0.11, "rev-vdW-DF2_prefactor_over_the_top_at_300_°C_per_s": "2.9e+12", "log10_rate_constant_per_s": {"rev-vdW-DF2": [8.5, 9.2, 9.7], "r²SCAN+rVV10": [8.3, 9.1, 9.6], "optB88-vdW": [8.0, 8.8, 9.3], "RPBE": [6.4, 7.5, 8.2], "range": [2.1, 1.7, 1.5], "range_without_RPBE": [0.5, 0.4, 0.4]}}}, "in_rev-vdW-DF2": {"apart": {"H2O*": "O to 1 Ru", "O*": "O to 2 Ru", "OH*": "O to 2 Ru"}, "along_the_path": {"before": {"eV_against_the_top_on_the_structures_mesh": -0.22, "parting_O1–H2_Å": 1.0, "forming_H2–O4_Å": 1.85, "bonded": "O to 1 Ru; O to 2 Ru"}, "top": {"eV_against_the_top_on_the_structures_mesh": 0.0, "parting_O1–H2_Å": 1.27, "forming_H2–O4_Å": 1.19, "bonded": "O to 1 Ru; O to 2 Ru"}, "after": {"eV_against_the_top_on_the_structures_mesh": -0.11, "parting_O1–H2_Å": 1.93, "forming_H2–O4_Å": 0.99, "bonded": "O to 1 Ru; O to 2 Ru"}}, "at_the_top": {"bonds_to_the_slab_Å": {"O1–Ru(s)": [2.09], "O4–Ru(s)": [2.0, 2.01]}, "own_bonds_Å": {"O1–H3": 0.98, "H2–O4": 1.19}, "bader_charge_e": -0.8, "bader_charges_e": {"O1": -1.06, "H2": 0.6, "H3": 0.56, "O4": -0.9}, "work_function_eV": {"the_layer_alone": 6.38, "with_it": 6.25}, "wavenumbers_cm-1": "963i 157 178 405 425 520 564 625 781 1309 1490 3625", "to_the_nearest_spectators_Å": ["H3–O(l) 2.57", "O4–O(l) 2.70", "O4–O(l) 2.71"], "structure_Å": "O1 0.00 0.00 1.17; H2 -1.19 -0.18 1.57; H3 0.60 -0.72 1.45; O4 -2.37 -0.30 1.45; Ru(s) -0.48 -0.10 -0.87; Ru(s) -2.69 1.06 0.01; Ru(s) -2.40 -1.69 0.00; O(l) 1.57 -2.50 -0.12; O(l) -2.26 -3.00 1.38; O(l) -2.85 2.37 1.38"}}, "run_times": ["a search for a fragment's layers with the learned potential PET-MAD (112 atoms): 3,385 s on 16 vCPUs (AMD EPYC).", "anneals by molecular dynamics, and relaxations with a learned potential, and not DFT (92 atoms): 122 s on one shared H100.", "relaxations with a learned potential, and not DFT (92 atoms): 2 s on one shared H100.", "rev-vdW-DF2 relaxation of a slab in our DFT code, 5 runs (92 atoms): 61 to 129 s each on 16 vCPUs (AMD EPYC, Intel Xeon).", "rev-vdW-DF2 single point on a slab in our DFT code, with a search for lower electronic states, 3 runs (92 to 96 atoms): 49 to 625 s each on 16 vCPUs (AMD EPYC, Intel Xeon).", "a search for a fragment's poses with the learned potential PET-MAD (83 atoms): 184 s on 16 vCPUs (AMD EPYC).", "a search for a step's saddles with the learned potential PET-MAD, 2 runs (84 to 96 atoms): 907 to 2,543 s each on 16 vCPUs (AMD EPYC, Intel Xeon).", "a search for a fragment's poses among spectators with the learned potential PET-MAD (95 atoms): 299 s on 16 vCPUs (AMD EPYC).", "rev-vdW-DF2 search for a saddle and its ends in our DFT code, with the learned potential PET-MAD choosing the steps (96 atoms): 1,666 s on 16 vCPUs (Intel Xeon).", "r²SCAN+rVV10 single point on a slab in our DFT code, with a search for lower electronic states, 2 runs (92 to 96 atoms): 301 to 394 s each on 16 vCPUs (AMD EPYC, Intel Xeon).", "optB88-vdW single point on a slab in our DFT code, with a search for lower electronic states, 2 runs (92 to 96 atoms): 79 to 114 s each on 16 vCPUs (AMD EPYC).", "RPBE single point on a slab in our DFT code, with a search for lower electronic states, 2 runs (92 to 96 atoms): 83 to 210 s each on 16 vCPUs (AMD EPYC, Intel Xeon).", "rev-vdW-DF2 force constants of an adsorbate by finite differences in our DFT code (96 atoms): 446 s on 16 vCPUs (AMD EPYC)."]}